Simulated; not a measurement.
{"formula": "Ca4GaSn3", "space_group": "Pmm2", "property": "relaxed structure and formation energy", "method": {"name": "r²SCAN", "program": "dft", "known_error": "On alloys and other crystals with few anions or none in our tests, it missed measured formation enthalpies by 0.05 eV per atom and volumes by 1.5% on average. Its competing phases and elements may have used any of our builds. Put on one zero, their energies agreed within 0.13 meV per atom in nine of ten, but about one magnetic run in fifty ended in another state."}, "notes": ["A learned potential took the relaxation's first steps, and DFT finished it. No distortion of lower symmetry was looked for, except any that an order of spins or orbitals brings, so the crystal may be unstable against one.", "The values with spin–orbit coupling rest on a further run, with no atom moved. All the others leave it out.", "The hull is built from a list of measured and predicted phases of these elements, in the same method. Most of those were relaxed by a learned potential and then loosely by DFT, which in a few left the potential's cell as it was.", "The states at the Fermi level are averaged over about 0.1 eV.", "A label such as Ca1 counts that element's sites, in the structure's order.", "The formation energy is relative to fcc Ca, α-Ga and grey Sn.", "Our list of phases has no other structure of this formula, so none was compared.", "The relaxed crystal is itself among the listed phases, one from the Materials Project.", "r²SCAN puts grey tin, the reference for Sn, about 0.1 eV per atom too far below white tin, the metal (against the real difference in Mehl et al., arXiv:2010.07168). So a metal's formation energy can be about 0.1 eV too high for each Sn atom, as our fit to measured intermetallics also finds, with a wide scatter. That changes its energy above the hull only where elemental Sn is a competing phase."], "structure": {"cell": {"a": 4.37, "b": 4.721, "c": 11.389}, "sites": [["Ca", "1a", 0, 0, 0], ["Ca", "1b", 0, 0.5, 0.4868], ["Ca", "1c", 0.5, 0, 0.7186], ["Ca", "1d", 0.5, 0.5, 0.2243], ["Ga", "1a", 0, 0, 0.2773], ["Sn", "1b", 0, 0.5, 0.7738], ["Sn", "1c", 0.5, 0, 0.4304], ["Sn", "1d", 0.5, 0.5, 0.9404]], "relaxed_in": "r²SCAN", "before_relaxation": {"source": "a calculated one from the Materials Project", "space_group": "Pmm2", "cell": {"a": 4.379, "b": 4.733, "c": 11.376}, "sites": [["Ca", "1a", 0, 0, 0], ["Ca", "1b", 0, 0.5, 0.4868], ["Ca", "1c", 0.5, 0, 0.7185], ["Ca", "1d", 0.5, 0.5, 0.2249], ["Ga", "1a", 0, 0, 0.2774], ["Sn", "1b", 0, 0.5, 0.7741], ["Sn", "1c", 0.5, 0, 0.4308], ["Sn", "1d", 0.5, 0.5, 0.9401]]}}, "values": {"formation_energy_eV_per_atom": -0.718, "energy_above_hull_meV_per_atom": 7, "cohesive_energy_eV_per_atom": 3.34, "band_gap_eV": 0.0, "states_at_fermi_level_per_eV_per_atom": 0.24, "unenhanced_sommerfeld_coefficient_mJ_per_K2_per_mol_of_atoms": 0.57, "density_g_per_cm3": 4.14, "volume_Å3_per_atom": 29.37, "magnetic_order": "none", "formation_energy_with_spin_orbit_eV_per_atom": -0.72, "band_gap_with_spin_orbit_eV": 0.0, "states_at_fermi_level_with_spin_orbit_per_eV_per_atom": 0.24, "dimensions_of_bonding": 3, "is_polar": true, "nearest_neighbours_Å": {"Ga–Sn": 2.8, "Sn–Sn": 2.89, "Ca–Ga": 3.16, "Ca–Sn": 3.23}, "neighbours": {"Ca1": "1 Ga at 3.16 Å, 6 Sn (4 at 3.29 and 2 at 3.49 Å) and 2 Ca at 3.88 Å", "Ca2": "5 Sn (1 at 3.27 and 4 at 3.28 Å), 2 Ga at 3.36 Å and 2 Ca at 3.70 Å", "Ca3": "7 Sn (5 at 3.28 and 2 at 3.46 Å) and 2 Ca at 3.88 Å", "Ca4": "3 Sn (1 at 3.23 and 2 at 3.33 Å), 4 Ga at 3.27 Å and 2 Ca at 3.70 Å", "Ga": "2 Sn at 2.80 Å (103° apart) and 7 Ca (1 at 3.16, 4 at 3.27 and 2 at 3.36 Å)", "Sn1 and Sn3": "2 Sn at 2.89 Å (98° apart) and 7 Ca at 3.23 to 3.49 Å", "Sn2": "2 Ga at 2.80 Å (103° apart) and 7 Ca (5 at 3.28 and 2 at 3.33 Å)"}, "lowest_mixture_of_other_formulas": [{"formula": "CaSn", "space_group": "Cmcm", "share_of_atoms": 0.625, "formation_energy_eV_per_atom": -0.75, "structure_is_from": "the Materials Project"}, {"formula": "CaGa2", "space_group": "P6_3/mmc", "share_of_atoms": 0.188, "formation_energy_eV_per_atom": -0.601, "structure_is_from": "the Materials Project"}, {"formula": "Ca2Sn", "space_group": "Pnma", "share_of_atoms": 0.188, "formation_energy_eV_per_atom": -0.766, "structure_is_from": "the Materials Project"}], "energy_above_that_mixture_meV_per_atom": 7}, "notes_on_the_results": {"notes": ["No moments survive from a start with parallel spins."]}, "run_times": {"relaxation_and_ground_state": ["The learned potential PET-MAD, first guess at the structure, which DFT may not use (8 atoms): 15 s on 4 vCPUs (AMD EPYC).", "r²SCAN single point, 3 runs (8 atoms): from 8 s (128 k-points, light settings) to 51 s (384 k-points) on 4 vCPUs (Intel Xeon), summing to 85 s.", "r²SCAN single point (8 atoms, 128 k-points, spin-polarised, light settings): 6 s on 16 vCPUs (AMD EPYC).", "r²SCAN relaxation (8 atoms, 168 k-points, 5 steps): 34 s on 4 vCPUs (Intel Xeon 6975P-C).", "r²SCAN single point with band energies (8 atoms, 196 k-points, bands at 186 k-points): 29 s on 4 vCPUs (Intel Xeon 6975P-C).", "r²SCAN single point with density of states (8 atoms, 108 k-points, 864-point k-mesh for the density of states): 33 s on 4 vCPUs (Intel Xeon 6975P-C).", "r²SCAN+SOC single point with density of states (8 atoms, 108 k-points, 864-point k-mesh for the density of states): 13 min on 4 vCPUs (AMD EPYC 7R43).", "Together these used 67 vCPU-minutes."]}}